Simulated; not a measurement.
{"guest": "N", "face": "Co(0001)", "about": "N in place of Co, from the face inwards. That bears on whether it gathers at the face of a growing film of Co, or is buried in it.", "method": "Plane-wave PAW DFT in VASP 6.6.1, with its usual datasets at 450 eV. rev-vdW-DF2 made the structures, from the proposals of the learned potential PET-MAD. RPBE, BEEF-vdW and r²SCAN+rVV10 are single points on those, with all lengths scaled to each one's own lattice. The face is an ideal one, in a small cell with no other defect, and energies are electronic unless they say otherwise. The slab is Co54, 10.0 Å thick with its lowest 18 atoms held, in a cell of 0.48 nm² by 23.5 Å. Its k-mesh is 3×3 for structures and 5×5 for energies, which are extrapolated from a Gaussian smearing of 0.2 eV, and have a dipole correction. The slab is a ferromagnet in every run, and rev-vdW-DF2's nonlocal term has its form for spin. Against rev-vdW-DF2's, lengths are +1.7% in RPBE, +1.2% in BEEF-vdW, -0.2% in r²SCAN+rVV10. The guest is counted from NH3 less 3/2 H2, in the gas, and the atom that it replaces from ferromagnetic solid Co.", "search": "One Co atom was replaced in each of 3 of its planes. At each site, PET-MAD relaxed 32 starts up to 1.5 Å off the site, and DFT the lowest one or two that stayed within 2.4 Å of it and left the other atoms on theirs. Any structure in which whole planes of the film had slid was set aside, even if lower, since these values are for the unfaulted film. The guest may be lower between the atoms, on top of the face, or where a neighbour has filled the site, none of which is sought here, and nor is any barrier.", "known_errors": ["Our check against measurements, mostly quoted ones, had only lone atoms in pure metals, with no halogen and only two on a lattice site. It added the interstitials' zero-point energies. For the deepest H's energy against the enthalpy of solution in the bulk, in 14 cases (H), rev-vdW-DF2 was off by a mean 0.11 eV (24% of their mean size), and by 21% in the changes between them, which met our mark. The first figure is 42% in RPBE, 52% in BEEF-vdW and 23% in r²SCAN+rVV10. For the face's state against the deepest, beside the enthalpy of segregation, in 15 cases (C, S, Si and H), rev-vdW-DF2 was off by a mean 0.29 eV (23% of their mean size), and by 56% in the changes between them, which missed our mark. The first figure is 25% in RPBE, 25% in BEEF-vdW and 30% in r²SCAN+rVV10. Those on a lattice site were off by 0.70 eV (50%) and 0.75 eV (79%), against measurements that we had marked beforehand as weak.", "In random samples, the differences between a case's states and tops moved by a mean 0.01 eV (1% of their mean size) and at most 0.10 eV, in 174 cases, with two more k-points each way in rev-vdW-DF2. Lone atoms' formation energies then moved by a mean 0.01 eV (1% of their mean size) and at most 0.14 eV, in 171 cases. The Bader charges' grid wasn't tested.", "Our DFT code, a second code with its own datasets, differed on the energies between states and tops by a mean 0.02 eV (1% of their mean size) and at most 0.14 eV, in 122 cases, and in r²SCAN+rVV10 by a mean 0.02 eV (1% of their mean size) and at most 0.15 eV, in 122 cases. It didn't repeat the formation energies.", "On lattice sites, a larger slab moved those differences in rev-vdW-DF2 by a mean 0.11 eV (13% of their mean size) and at most 0.53 eV, in 18 cases, and the formation energies by a mean 0.09 eV (5% of their mean size) and at most 0.59 eV, in 20 cases.", "Between the atoms, a larger slab moved those differences in rev-vdW-DF2 by a mean 0.08 eV (4% of their mean size) and at most 0.37 eV, in 9 cases, and the formation energies by a mean 0.05 eV (4% of their mean size) and at most 0.20 eV, in 9 cases.", "With three times the starts, on the same potential, 1 of 119 states and 1 of 15 tops were new or over 0.05 eV lower."], "sites": [{"site_under_the_outermost_atoms_Å": 0.0, "the_guest_lies": "beside or over the vacancy, rather than in it", "formation_energy_eV": {"rev-vdW-DF2": 1.89, "RPBE": 2.31, "BEEF-vdW": 2.13, "r²SCAN+rVV10": 2.16, "range": "0.42 eV, 20% of their mean size", "signs": "agree"}, "energy_over_that_at_4.0_Å_eV": {"rev-vdW-DF2": -0.8, "RPBE": -0.75, "BEEF-vdW": -0.88, "r²SCAN+rVV10": -0.96, "range": "0.21 eV, 25% of their mean size", "signs": "agree"}, "in_rev-vdW-DF2": {"move_off_the_site_Å": 1.05, "height_over_the_clean_face's_outermost_atoms_Å": 0.1, "nearest_neighbours_Å": {"Co": [1.79, 1.87, 1.9, 2.0]}, "bader_charge_e": -0.95, "largest_move_of_a_film_atom_Å": 0.41, "change_of_the_cell's_moment_μB": -2.1, "it_and_its_neighbours_Å": "N 0.00 0.00 0.10; Co -0.80 1.59 0.01; Co -1.68 -0.82 0.05; Co 1.60 1.02 -0.02; Co -0.49 -0.08 -1.84"}}, {"site_under_the_outermost_atoms_Å": 1.9, "the_guest_lies": "beside or over the vacancy, rather than in it", "formation_energy_eV": {"rev-vdW-DF2": 2.71, "RPBE": 3.1, "BEEF-vdW": 3.06, "r²SCAN+rVV10": 3.18, "range": "0.47 eV, 16% of their mean size", "signs": "agree"}, "energy_over_that_at_4.0_Å_eV": {"rev-vdW-DF2": 0.02, "RPBE": 0.04, "BEEF-vdW": 0.05, "r²SCAN+rVV10": 0.06, "range": "0.04 eV, of values near zero", "signs": "too near zero to tell"}, "in_rev-vdW-DF2": {"move_off_the_site_Å": 1.76, "height_over_the_clean_face's_outermost_atoms_Å": -0.86, "nearest_neighbours_Å": {"Co": [1.79, 1.79, 1.81, 1.86, 1.86]}, "bader_charge_e": -0.98, "largest_move_of_a_film_atom_Å": 0.14, "change_of_the_cell's_moment_μB": -3.4, "it_and_its_neighbours_Å": "N 0.00 0.00 -0.86; Co 1.33 0.78 0.05; Co -1.33 0.78 0.05; Co 0.00 -1.55 0.08; Co 1.27 -0.76 -1.99; Co -1.27 -0.76 -1.99"}}, {"site_under_the_outermost_atoms_Å": 4.0, "the_guest_lies": "beside or over the vacancy, rather than in it", "formation_energy_eV": {"rev-vdW-DF2": 2.69, "RPBE": 3.06, "BEEF-vdW": 3.01, "r²SCAN+rVV10": 3.12, "range": "0.43 eV, 14% of their mean size", "signs": "agree"}, "in_rev-vdW-DF2": {"move_off_the_site_Å": 1.62, "height_over_the_clean_face's_outermost_atoms_Å": -4.86, "nearest_neighbours_Å": {"Co": [1.81, 1.81, 1.82, 1.82, 1.88]}, "bader_charge_e": -0.96, "largest_move_of_a_film_atom_Å": 0.11, "change_of_the_cell's_moment_μB": -3.2, "it_and_its_neighbours_Å": "N 0.00 0.00 -4.86; Co 1.22 -0.77 -5.96; Co -0.06 1.44 -5.96; Co -1.37 0.70 -3.88; Co -0.08 -1.53 -3.88; Co -1.32 -0.76 -5.94"}}], "doubts": ["Some of these results are doubtful; see the notes after them."], "notes_on_the_results": {"doubts": ["The state at 0.0 Å isn't the lowest that was found. A structure with the guest over 2.4 Å from the site lies 0.43 eV lower, in rev-vdW-DF2 on the structures' mesh, and such structures weren't sought for themselves."]}, "run_times": ["rev-vdW-DF2 single points on a crystal at several volumes in VASP (2 atoms): 432 s on 16 vCPUs (AMD EPYC).", "RPBE single points on a crystal at several volumes in VASP (2 atoms): 76 s on 16 vCPUs (AMD EPYC).", "BEEF-vdW single points on a crystal at several volumes in VASP (2 atoms): 399 s on 16 vCPUs (AMD EPYC).", "r²SCAN+rVV10 single points on a crystal at several volumes in VASP (2 atoms): 214 s on 16 vCPUs (AMD EPYC).", "a search with the learned potential PET-MAD, 4 runs (54 atoms): 42 to 83 s each on 16 vCPUs (AMD EPYC, Intel Xeon).", "rev-vdW-DF2 relaxation of a slab in VASP, with the learned potential PET-MAD choosing the steps, 8 runs (54 atoms): 1,837 to 3,145 s each on 16 vCPUs (AMD EPYC, Intel Xeon).", "rev-vdW-DF2 single point on a slab in VASP, with Bader's charges by critic2, 6 runs (54 atoms): 1,948 to 4,174 s each on 16 vCPUs (AMD EPYC, Intel Xeon).", "RPBE, BEEF-vdW and r²SCAN+rVV10 single points on a slab in VASP, 4 runs (54 atoms): 6,651 to 9,794 s each on 16 vCPUs (AMD EPYC, Intel Xeon).", "rev-vdW-DF2 relaxation of a molecule, and its single points in four functionals, in VASP, 2 runs (2 to 4 atoms): 132 to 197 s each on 16 vCPUs (AMD EPYC, Intel Xeon)."]}